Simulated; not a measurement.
{"material": "amorphous La₀.₈Si₀.₂O₁.₆ on Si", "family": "amorphous insulators on silicon, germanium and other cubic channels", "design": {"channel": "Si", "host": "La", "guest": "Si", "share": 0.2, "nitrogen": 0}, "what": "one periodic stack of amorphous La₀.₈Si₀.₂O₁.₆ and Si(001), with two interfaces", "formula": "La32O80Si96", "method": "A stack is periodic, with two abrupt interfaces on Si(001), and has no native oxide, interlayer, hydrogen or fixed charge. The insulator has just enough extra anions to take the electrons of the faces' cut bonds. The insulator was melted and quenched between the faces by the learned potential PET-MAD, with every mass set to 25 u, under restraints that keep the channel whole, its back bonds free of anions, the anions apart and the film unpolarised. Then r²SCAN relaxed it for up to about eight steps at one k-point, with the channel's inner planes held, and lined up the two sides by the potentials at their atoms. The insulator's edges are medians over 6 cells of the glass alone, which PET-MAD quenched and r²SCAN relaxed. They are from PBE0 with 1/ε∞ of exact exchange, in one snapshot of PET-MAD's zero-point and 300 K vibrations. The channel's edges are HSE06's at r²SCAN's lattice, with the valence edge raised as spin–orbit coupling raises r²SCAN's. The code is our DFT code, but for the channel's lattice and spin–orbit shift and the glass's ε∞, which are VASP's.", "check_against_measurements": {"summary": "This method failed its check, against internal photoemission from one group on 12 channels and photoemission from seven groups on silicon. Between channels, a change in the insulator's conduction edge over the channel's valence edge was 0.68 eV off (root mean square), where 0.5 was allowed and predicting no change gives 0.70. A change of insulator was 0.69 eV off for electrons, against 0.64, and 0.87 for holes, against 0.92. Without silica, both were about twice as far off as predicting no change. Against internal photoemission, the conduction edges of insulators other than silica lay 0.5 eV too low on silicon, on average, and 0.5 eV too high on germanium. Barriers for holes were 0.7 eV too high on average, and Al₂O₃'s and HfO₂'s on silicon 0.9 to 2.3 eV too high. Nine of the alloy channels weren't compared, SiGe among them. The channel's gap, which the barrier for electrons subtracts, is unchecked, as are the density, the permittivity and the bonds.", "properties": {}}, "caveats": ["The potential feels no long-range field, and it sets where the ions near the interface end up, and so the interface's dipole. Melting eight pairs again in r²SCAN moved their mean barriers by up to 0.7 eV, and the standard errors leave that out.", "A stack has a gap if r²SCAN gives it over 0.3 eV at its one k-point. The others are averaged in, and the mean is unsound if they are the majority.", "By our own rule, a cell is partly crystallised if its cations' strongest Bragg peak is over half a perfect crystal's. Glassy ones have 0.15 to 0.4 of it, and some lie between.", "The hybrid's gaps of these glasses can miss those of real films by about 2 eV either way. Silica's is 9.9 eV against a measured 8.9 (Afanas'ev and Stesmans, 2000)."], "against_photoemission": "This very pair wasn't compared. In the check's AlLaO₃ on Si, the insulator's conduction edge over the channel's valence edge is within 0.1 eV of one group's measured value, and the barrier for holes is 0.36 eV above what follows from that group's gap of the insulator. In the check's LaLuO₃ on Si, the insulator's conduction edge over the channel's valence edge is 0.12 eV below one group's measured value, and the barrier for holes is 0.21 eV above what follows from that group's gap of the insulator. In the check's LaScO₃ on Si, the insulator's conduction edge over the channel's valence edge is 0.18 eV below one group's measured value, and the barrier for holes is within 0.1 eV of what follows from that group's gap of the insulator. This design may miss by another amount.", "this_stack": {"electron_barrier_ev": 1.692, "hole_barrier_ev": 3.028, "r2scan_gap_at_one_k_point_ev": 1.203}, "mean_of_all_stacks": {"electron_barrier_ev": 2.371, "hole_barrier_ev": 2.349, "percent_with_a_gap": 80.0}, "partly_crystallised": false, "strongest_bragg_peak_of_the_cations": 0.23, "mean_atom_of_the_channel_faces": {"bonds_to_insulator_anions": 2.062, "bonds_to_insulator_cations": 0.0, "bonds_along_the_face": 0.0, "share_with_under_four_bonds": 0.0}, "largest_force_left_ev_angstrom": 0.212, "quench_ps": 13.8, "structure_from_learned_potential": {"lattice_angstrom": [[10.88, 0.0, 0.0], [0.0, 10.88, 0.0], [0.0, 0.0, 32.308]], "sites_fractional": [["Si", 0.0141, 0.0263, 0.4224], ["Si", 0.224, 0.2325, 0.4183], ["Si", 0.9814, 0.4646, 0.4174], ["Si", 0.27, 0.771, 0.4233], ["Si", 0.4802, 0.9751, 0.4193], ["Si", 0.7637, 0.2697, 0.4236], ["Si", 0.5241, 0.513, 0.4237], ["Si", 0.7261, 0.7255, 0.4222], ["Si", 0.1213, 0.3674, 0.3743], ["Si", 0.3743, 0.1241, 0.3797], ["Si", 0.1216, 0.8751, 0.3825], ["Si", 0.375, 0.6216, 0.3823], ["Si", 0.6265, 0.3751, 0.3796], ["Si", 0.8685, 0.1253, 0.3801], ["Si", 0.6229, 0.8671, 0.3785], ["Si", 0.8734, 0.6204, 0.381], ["Si", 0.9936, 0.2434, 0.3351], ["Si", 0.2467, 0.9982, 0.3378], ["Si", 0.9985, 0.7492, 0.339], ["Si", 0.2509, 0.5008, 0.3374], ["Si", 0.4997, 0.2502, 0.3378], ["Si", 0.7473, 0.9974, 0.3376], ["Si", 0.4958, 0.7453, 0.3368], ["Si", 0.7501, 0.4998, 0.3368], ["Si", 0.125, 0.125, 0.2947], ["Si", 0.375, 0.375, 0.2947], ["Si", 0.125, 0.625, 0.2947], ["Si", 0.375, 0.875, 0.2947], ["Si", 0.625, 0.125, 0.2947], ["Si", 0.875, 0.375, 0.2947], ["Si", 0.625, 0.625, 0.2947], ["Si", 0.875, 0.875, 0.2947], ["Si", 0.0, 0.0, 0.2526], ["Si", 0.25, 0.25, 0.2526], ["Si", 0.0, 0.5, 0.2526], ["Si", 0.25, 0.75, 0.2526], ["Si", 0.5, 0.0, 0.2526], ["Si", 0.75, 0.25, 0.2526], ["Si", 0.5, 0.5, 0.2526], ["Si", 0.75, 0.75, 0.2526], ["Si", 0.125, 0.375, 0.2105], ["Si", 0.375, 0.125, 0.2105], ["Si", 0.125, 0.875, 0.2105], ["Si", 0.375, 0.625, 0.2105], ["Si", 0.625, 0.375, 0.2105], ["Si", 0.875, 0.125, 0.2105], ["Si", 0.625, 0.875, 0.2105], ["Si", 0.875, 0.625, 0.2105], ["Si", 0.0, 0.25, 0.1684], ["Si", 0.25, 0.0, 0.1684], ["Si", 0.0, 0.75, 0.1684], ["Si", 0.25, 0.5, 0.1684], ["Si", 0.5, 0.25, 0.1684], ["Si", 0.75, 0.0, 0.1684], ["Si", 0.5, 0.75, 0.1684], ["Si", 0.75, 0.5, 0.1684], ["Si", 0.125, 0.125, 0.1263], ["Si", 0.375, 0.375, 0.1263], ["Si", 0.125, 0.625, 0.1263], ["Si", 0.375, 0.875, 0.1263], ["Si", 0.625, 0.125, 0.1263], ["Si", 0.875, 0.375, 0.1263], ["Si", 0.625, 0.625, 0.1263], ["Si", 0.875, 0.875, 0.1263], ["Si", 0.0073, 0.9948, 0.0853], ["Si", 0.2483, 0.2567, 0.0837], ["Si", 0.0069, 0.4951, 0.0828], ["Si", 0.2601, 0.7429, 0.0833], ["Si", 0.5074, 0.9963, 0.083], ["Si", 0.7561, 0.2454, 0.083], ["Si", 0.5025, 0.4969, 0.0831], ["Si", 0.7494, 0.7529, 0.0848], ["Si", 0.1383, 0.3841, 0.0353], ["Si", 0.3859, 0.1357, 0.0461], ["Si", 0.1397, 0.877, 0.0428], ["Si", 0.3784, 0.6146, 0.0384], ["Si", 0.6347, 0.3729, 0.041], ["Si", 0.8902, 0.1193, 0.0425], ["Si", 0.6414, 0.8807, 0.038], ["Si", 0.8747, 0.6234, 0.0456], ["Si", 0.0307, 0.2211, 0.0], ["Si", 0.2524, 0.034, 0.0031], ["Si", 0.9912, 0.7579, 0.0069], ["Si", 0.2887, 0.4545, 0.9767], ["Si", 0.5027, 0.2552, 0.9995], ["Si", 0.8062, 0.978, 0.9954], ["Si", 0.5325, 0.729, 0.0007], ["Si", 0.7357, 0.5221, 0.0006], ["O", 0.335, 0.742, 0.8443], ["La", 0.4916, 0.568, 0.5929], ["O", 0.0107, 0.8481, 0.6673], ["La", 0.7646, 0.9264, 0.812], ["O", 0.8732, 0.5131, 0.759], ["O", 0.139, 0.7457, 0.6094], ["O", 0.1793, 0.9015, 0.7872], ["O", 0.5602, 0.4695, 0.6628], ["O", 0.703, 0.214, 0.4656], ["O", 0.9081, 0.3623, 0.8816], ["O", 0.9964, 0.9242, 0.5875], ["O", 0.4519, 0.0506, 0.8776], ["O", 0.6722, 0.3761, 0.8224], ["O", 0.7824, 0.7586, 0.7073], ["La", 0.007, 0.4631, 0.9389], ["O", 0.1435, 0.127, 0.9864], ["O", 0.7041, 0.2827, 0.638], ["La", 0.3401, 0.4854, 0.6911], ["O", 0.5701, 0.5993, 0.8748], ["La", 0.747, 0.9918, 0.4864], ["O", 0.4157, 0.8306, 0.7256], ["O", 0.9727, 0.1734, 0.6763], ["O", 0.1976, 0.649, 0.7077], ["O", 0.2947, 0.0267, 0.6856], ["O", 0.4043, 0.666, 0.6471], ["La", 0.5675, 0.1858, 0.8285], ["La", 0.188, 0.186, 0.6688], ["O", 0.5112, 0.2284, 0.6796], ["O", 0.8881, 0.7198, 0.6107], ["Si", 0.6173, 0.3371, 0.6762], ["O", 0.3224, 0.4039, 0.6218], ["O", 0.8695, 0.0859, 0.5444], ["La", 0.6563, 0.5171, 0.7721], ["O", 0.4085, 0.3608, 0.979], ["O", 0.0492, 0.6828, 0.9674], ["O", 0.6914, 0.3491, 0.7198], ["Si", 0.009, 0.8054, 0.6195], ["O", 0.3497, 0.9277, 0.5907], ["O", 0.9522, 0.4414, 0.6727], ["La", 0.2667, 0.8228, 0.6665], ["O", 0.9682, 0.2512, 0.9556], ["O", 0.0174, 0.3103, 0.7925], ["O", 0.7446, 0.6184, 0.5536], ["O", 0.4561, 0.3369, 0.8767], ["O", 0.056, 0.5015, 0.4588], ["O", 0.5371, 0.0291, 0.462], ["Si", 0.0386, 0.8516, 0.7906], ["La", 0.261, 0.7776, 0.9595], ["La", 0.2249, 0.2802, 0.7946], ["O", 0.5405, 0.1751, 0.9591], ["O", 0.473, 0.4449, 0.4651], ["La", 0.2583, 0.5121, 0.4923], ["O", 0.7716, 0.8699, 0.5609], ["O", 0.6266, 0.6184, 0.4365], ["O", 0.4666, 0.5753, 0.7424], ["O", 0.7521, 0.0935, 0.8593], ["O", 0.6322, 0.6234, 0.9863], ["O", 0.3649, 0.6364, 0.5432], ["La", 0.0597, 0.1821, 0.5167], ["O", 0.1353, 0.267, 0.5928], ["La", 0.9086, 0.3145, 0.731], ["O", 0.9384, 0.9172, 0.7601], ["La", 0.6841, 0.4206, 0.8927], ["La", 0.3447, 0.5472, 0.8729], ["O", 0.1002, 0.6091, 0.5338], ["Si", 0.7557, 0.7309, 0.5851], ["O", 0.8002, 0.0345, 0.6215], ["O", 0.069, 0.5939, 0.8853], ["O", 0.9577, 0.0107, 0.469], ["O", 0.2093, 0.3769, 0.9403], ["O", 0.6125, 0.961, 0.6771], ["O", 0.1673, 0.1509, 0.8691], ["La", 0.9679, 0.6413, 0.7097], ["La", 0.9444, 0.1605, 0.8883], ["O", 0.2329, 0.4877, 0.8134], ["La", 0.223, 0.7864, 0.5425], ["La", 0.96, 0.7709, 0.9012], ["La", 0.9904, 0.5058, 0.8239], ["O", 0.1182, 0.1333, 0.4345], ["O", 0.4931, 0.093, 0.549], ["La", 0.2589, 0.948, 0.8542], ["O", 0.7772, 0.7951, 0.4627], ["O", 0.8071, 0.6059, 0.8689], ["La", 0.5834, 0.0955, 0.6245], ["O", 0.6749, 0.7157, 0.81], ["O", 0.6629, 0.047, 0.7678], ["Si", 0.3546, 0.0568, 0.5664], ["O", 0.7926, 0.4725, 0.9574], ["O", 0.3438, 0.1697, 0.6024], ["O", 0.8995, 0.8597, 0.9838], ["O", 0.2654, 0.288, 0.463], ["La", 0.4681, 0.0433, 0.7303], ["O", 0.949, 0.3452, 0.5427], ["O", 0.1476, 0.862, 0.9082], ["La", 0.9174, 0.3095, 0.6193], ["La", 0.8312, 0.9633, 0.6965], ["Si", 0.2808, 0.3053, 0.5875], ["La", 0.5778, 0.7345, 0.6887], ["La", 0.3326, 0.2066, 0.917], ["O", 0.7816, 0.0316, 0.9496], ["La", 0.2958, 0.6983, 0.7739], ["O", 0.6388, 0.732, 0.6151], ["O", 0.3965, 0.1481, 0.7893], ["O", 0.3299, 0.3411, 0.5419], ["Si", 0.6821, 0.6883, 0.8597], ["O", 0.483, 0.7945, 0.9582], ["O", 0.2475, 0.0683, 0.5317], ["La", 0.4677, 0.2284, 0.4885], ["O", 0.3161, 0.5744, 0.9468], ["O", 0.2252, 0.3159, 0.7221], ["O", 0.9828, 0.8816, 0.8373], ["O", 0.8729, 0.3703, 0.4369], ["La", 0.585, 0.9713, 0.9263], ["O", 0.2294, 0.7218, 0.4682], ["O", 0.7046, 0.8213, 0.882], ["O", 0.0469, 0.7032, 0.7822], ["La", 0.9208, 0.5364, 0.5168], ["O", 0.3226, 0.9949, 0.9605], ["O", 0.3737, 0.8773, 0.4325], ["Si", 0.8596, 0.9831, 0.5798]]}, "structure_after_r2scan": {"lattice_angstrom": [[10.88, 0.0, 0.0], [0.0, 10.88, 0.0], [0.0, 0.0, 32.308]], "sites_fractional": [["Si", 0.0142, 0.0317, 0.4222], ["Si", 0.2257, 0.2322, 0.4175], ["Si", 0.9812, 0.4608, 0.418], ["Si", 0.2692, 0.7716, 0.4228], ["Si", 0.4781, 0.9751, 0.4186], ["Si", 0.7612, 0.2687, 0.4215], ["Si", 0.5222, 0.516, 0.424], ["Si", 0.7298, 0.7225, 0.4221], ["Si", 0.1222, 0.3683, 0.3743], ["Si", 0.3734, 0.1224, 0.3786], ["Si", 0.1204, 0.8768, 0.3831], ["Si", 0.374, 0.6228, 0.3822], ["Si", 0.623, 0.3769, 0.3794], ["Si", 0.8695, 0.1263, 0.3789], ["Si", 0.6252, 0.8677, 0.3792], ["Si", 0.8756, 0.6187, 0.3812], ["Si", 0.9949, 0.2448, 0.3346], ["Si", 0.2455, 0.9969, 0.3373], ["Si", 0.9989, 0.7495, 0.3389], ["Si", 0.2513, 0.5014, 0.3372], ["Si", 0.4993, 0.25, 0.3373], ["Si", 0.7478, 0.9972, 0.3372], ["Si", 0.4968, 0.7457, 0.337], ["Si", 0.75, 0.4996, 0.3368], ["Si", 0.125, 0.125, 0.2947], ["Si", 0.375, 0.375, 0.2947], ["Si", 0.125, 0.625, 0.2947], ["Si", 0.375, 0.875, 0.2947], ["Si", 0.625, 0.125, 0.2947], ["Si", 0.875, 0.375, 0.2947], ["Si", 0.625, 0.625, 0.2947], ["Si", 0.875, 0.875, 0.2947], ["Si", 0.0, 0.0, 0.2526], ["Si", 0.25, 0.25, 0.2526], ["Si", 0.0, 0.5, 0.2526], ["Si", 0.25, 0.75, 0.2526], ["Si", 0.5, 0.0, 0.2526], ["Si", 0.75, 0.25, 0.2526], ["Si", 0.5, 0.5, 0.2526], ["Si", 0.75, 0.75, 0.2526], ["Si", 0.125, 0.375, 0.2105], ["Si", 0.375, 0.125, 0.2105], ["Si", 0.125, 0.875, 0.2105], ["Si", 0.375, 0.625, 0.2105], ["Si", 0.625, 0.375, 0.2105], ["Si", 0.875, 0.125, 0.2105], ["Si", 0.625, 0.875, 0.2105], ["Si", 0.875, 0.625, 0.2105], ["Si", 0.0, 0.25, 0.1684], ["Si", 0.25, 0.0, 0.1684], ["Si", 0.0, 0.75, 0.1684], ["Si", 0.25, 0.5, 0.1684], ["Si", 0.5, 0.25, 0.1684], ["Si", 0.75, 0.0, 0.1684], ["Si", 0.5, 0.75, 0.1684], ["Si", 0.75, 0.5, 0.1684], ["Si", 0.125, 0.125, 0.1263], ["Si", 0.375, 0.375, 0.1263], ["Si", 0.125, 0.625, 0.1263], ["Si", 0.375, 0.875, 0.1263], ["Si", 0.625, 0.125, 0.1263], ["Si", 0.875, 0.375, 0.1263], ["Si", 0.625, 0.625, 0.1263], ["Si", 0.875, 0.875, 0.1263], ["Si", 0.0023, 0.0005, 0.0847], ["Si", 0.2444, 0.2596, 0.0835], ["Si", 0.0044, 0.4961, 0.083], ["Si", 0.2563, 0.745, 0.0832], ["Si", 0.5033, 0.9995, 0.0837], ["Si", 0.7538, 0.2471, 0.0827], ["Si", 0.4985, 0.4993, 0.0836], ["Si", 0.747, 0.7536, 0.0859], ["Si", 0.1278, 0.3834, 0.0345], ["Si", 0.3838, 0.1401, 0.0462], ["Si", 0.1353, 0.881, 0.0432], ["Si", 0.3715, 0.6147, 0.0386], ["Si", 0.628, 0.375, 0.0417], ["Si", 0.8832, 0.1224, 0.0402], ["Si", 0.6315, 0.8775, 0.0406], ["Si", 0.8711, 0.6248, 0.0466], ["Si", 0.0223, 0.2236, 0.9958], ["Si", 0.2484, 0.0394, 0.0041], ["Si", 0.984, 0.7634, 0.008], ["Si", 0.2792, 0.4726, 0.9804], ["Si", 0.4919, 0.2666, 0.9982], ["Si", 0.7873, 0.9746, 0.9986], ["Si", 0.522, 0.7301, 0.0021], ["Si", 0.7273, 0.5267, 0.0028], ["O", 0.3076, 0.755, 0.8441], ["La", 0.4693, 0.5669, 0.5975], ["O", 0.9939, 0.8573, 0.6686], ["La", 0.7336, 0.9341, 0.8118], ["O", 0.8528, 0.5151, 0.7598], ["O", 0.1178, 0.7652, 0.6074], ["O", 0.1527, 0.9159, 0.7838], ["O", 0.5396, 0.4785, 0.6747], ["O", 0.6981, 0.2124, 0.4629], ["O", 0.8834, 0.3951, 0.8817], ["O", 0.9638, 0.9425, 0.591], ["O", 0.4249, 0.0645, 0.8786], ["O", 0.6442, 0.3875, 0.8252], ["O", 0.7608, 0.7689, 0.7078], ["La", 0.9946, 0.475, 0.9397], ["O", 0.1429, 0.1339, 0.986], ["O", 0.6643, 0.2927, 0.6388], ["La", 0.311, 0.4827, 0.6954], ["O", 0.5436, 0.6074, 0.8752], ["La", 0.7428, 0.9838, 0.4831], ["O", 0.389, 0.827, 0.727], ["O", 0.9354, 0.1734, 0.6786], ["O", 0.1685, 0.6465, 0.7083], ["O", 0.2726, 0.0263, 0.6827], ["O", 0.3824, 0.6659, 0.6501], ["La", 0.537, 0.193, 0.8296], ["La", 0.1527, 0.1823, 0.6709], ["O", 0.481, 0.236, 0.6857], ["O", 0.8683, 0.7307, 0.6138], ["Si", 0.5927, 0.3392, 0.6813], ["O", 0.304, 0.4073, 0.6238], ["O", 0.84, 0.0859, 0.5419], ["La", 0.6265, 0.5151, 0.7721], ["O", 0.3945, 0.3723, 0.9807], ["O", 0.0396, 0.6937, 0.9673], ["O", 0.6795, 0.3367, 0.7226], ["Si", 0.9877, 0.8204, 0.62], ["O", 0.3486, 0.9369, 0.5899], ["O", 0.9249, 0.445, 0.6739], ["La", 0.2417, 0.8205, 0.6682], ["O", 0.9686, 0.2537, 0.9502], ["O", 0.986, 0.3025, 0.8049], ["O", 0.7356, 0.6152, 0.5568], ["O", 0.3867, 0.3459, 0.8671], ["O", 0.0526, 0.4908, 0.4608], ["O", 0.5329, 0.0298, 0.4617], ["Si", 0.0096, 0.8748, 0.7888], ["La", 0.2467, 0.7906, 0.9553], ["La", 0.206, 0.2949, 0.8017], ["O", 0.5262, 0.1965, 0.9555], ["O", 0.4725, 0.452, 0.4664], ["La", 0.2527, 0.5124, 0.4936], ["O", 0.7488, 0.8682, 0.5611], ["O", 0.6269, 0.6193, 0.4365], ["O", 0.4192, 0.5546, 0.7527], ["O", 0.7332, 0.1096, 0.8545], ["O", 0.6245, 0.6272, 0.987], ["O", 0.3531, 0.6365, 0.546], ["La", 0.0376, 0.1893, 0.5196], ["O", 0.1056, 0.2726, 0.5995], ["La", 0.9006, 0.3194, 0.735], ["O", 0.9101, 0.9487, 0.7598], ["La", 0.6735, 0.4412, 0.8945], ["La", 0.3157, 0.5557, 0.8739], ["O", 0.0884, 0.6229, 0.5325], ["Si", 0.738, 0.7317, 0.5867], ["O", 0.758, 0.0459, 0.6191], ["O", 0.0456, 0.617, 0.8866], ["O", 0.9522, 0.0146, 0.4679], ["O", 0.1975, 0.3983, 0.9418], ["O", 0.5865, 0.9668, 0.6808], ["O", 0.1525, 0.1691, 0.8646], ["La", 0.9402, 0.6456, 0.7092], ["La", 0.9307, 0.1936, 0.8688], ["O", 0.1868, 0.5089, 0.8154], ["La", 0.2151, 0.7931, 0.5418], ["La", 0.9438, 0.7954, 0.9022], ["La", 0.9627, 0.5294, 0.8258], ["O", 0.1174, 0.1383, 0.4352], ["O", 0.4639, 0.1149, 0.5471], ["La", 0.2424, 0.9642, 0.8495], ["O", 0.7848, 0.7842, 0.4637], ["O", 0.7806, 0.6307, 0.8713], ["La", 0.5408, 0.1007, 0.6288], ["O", 0.6488, 0.7158, 0.8083], ["O", 0.6065, 0.0515, 0.7759], ["Si", 0.3315, 0.0662, 0.5661], ["O", 0.7827, 0.4736, 0.9598], ["O", 0.3149, 0.1743, 0.6034], ["O", 0.8876, 0.8627, 0.9863], ["O", 0.2774, 0.2911, 0.4601], ["La", 0.4301, 0.0419, 0.7342], ["O", 0.9296, 0.353, 0.5442], ["O", 0.1304, 0.8849, 0.9071], ["La", 0.8824, 0.3186, 0.6214], ["La", 0.8111, 0.9739, 0.6939], ["Si", 0.2496, 0.3107, 0.5906], ["La", 0.5577, 0.7437, 0.6899], ["La", 0.302, 0.2191, 0.9177], ["O", 0.7476, 0.0198, 0.9534], ["La", 0.2604, 0.7016, 0.7761], ["O", 0.6204, 0.7298, 0.6168], ["O", 0.3543, 0.142, 0.7928], ["O", 0.2828, 0.344, 0.5433], ["Si", 0.6504, 0.7008, 0.8588], ["O", 0.4716, 0.7983, 0.9606], ["O", 0.2146, 0.0629, 0.5351], ["La", 0.4721, 0.2309, 0.4856], ["O", 0.3088, 0.5888, 0.9485], ["O", 0.1714, 0.3163, 0.7248], ["O", 0.9591, 0.9038, 0.8364], ["O", 0.8701, 0.3679, 0.4358], ["La", 0.5545, 0.98, 0.9285], ["O", 0.2279, 0.7221, 0.4677], ["O", 0.6598, 0.8391, 0.8782], ["O", 0.0082, 0.7258, 0.7801], ["La", 0.91, 0.547, 0.5163], ["O", 0.3213, 0.001, 0.962], ["O", 0.3738, 0.8763, 0.4327], ["Si", 0.8251, 0.9903, 0.5793]]}, "definitions": "The barrier for holes is the channel's valence edge less the insulator's, and that for electrons is the insulator's conduction edge less the channel's. By our own rule, the glass's valence edge passes over one filled level for every 20 anions, which in oxides usually puts it 0.2 to 0.7 eV under the highest, and with nitrogen can put it further. Its conduction edge passes over up to as many empty levels that are spread over fewer than ten atoms.", "run_times": ["r²SCAN and HSE06 on the channel's crystal in our DFT code (8 atoms): 26 s on 16 vCPUs (Intel Xeon).", "melt, quench and vibrations of the glass with PET-MAD, 6 runs (91 atoms): 763 to 1,144 s each on 4 vCPUs (Intel Xeon).", "r²SCAN relaxation of the glass in our DFT code, 6 runs (91 atoms): 180 to 575 s each on 16 vCPUs (AMD EPYC, Intel Xeon).", "levels of the glass in our DFT code, once with HSE06 and twice with dielectric-dependent PBE0, 6 runs (91 atoms): 192 to 446 s each on 16 vCPUs (AMD EPYC, Intel Xeon).", "melt and quench of the insulator on the channel with PET-MAD, 10 runs (208 atoms): 545 to 1,108 s each on 16 vCPUs (AMD EPYC, Intel Xeon).", "r²SCAN relaxation of the stack in our DFT code, 10 runs (208 atoms): 118 to 236 s each on 16 vCPUs (AMD EPYC, Intel Xeon)."]}